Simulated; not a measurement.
{"material": "A free film of polar orthorhombic (Pca2₁) ZrO2 with (101) faces, 8 layers of cations thick, at +1.5% biaxial strain, bare", "series": ["A free film of polar orthorhombic (Pca2₁) ZrO2 with (101) faces, 8 layers of cations thick, bare. What changes is the strain.", "A free film of a compound in the phase polar orthorhombic (Pca2₁) with (101) faces, 8 layers of cations thick, at +1.5% biaxial strain, bare. What changes is the compound.", "A free film of ZrO2 with faces that come from the fluorite cube's {110}, 8 layers of cations thick, at +1.5% biaxial strain, bare. What changes is the phase and its face.", "A free film of polar orthorhombic (Pca2₁) ZrO2 with (101) faces, 8 layers of cations thick, at +1.5% biaxial strain. What changes is what cancels the polarisation's bound charge."], "method": "Plane-wave PAW DFT in VASP 6.6.1, with static nuclei and a 600 eV cutoff, on a neutral periodic film of Zr16O32 with 14 Å of vacuum and a dipole correction. It was cut from the crystal's r²SCAN+rVV10 structure (indexed on a cell of 5.273, 5.062 and 5.085 Å at 90.0°, 90.0° and 90.0°), with a face of 5.138 × 7.435 Å at 90.0°. Energies are on a 2×1 k-mesh that is shifted off Γ. Levels are on a 2×2 one with Γ, which can miss a band's edge, and so are HSE06's energies, as differences from r²SCAN+rVV10's. One-shot HSE06 is HSE06's energy and levels on r²SCAN+rVV10's orbitals, without self-consistency. There is no vibrational energy, substrate or electrode. The learned potential PET-MAD, with an electrostatic term of ours, relaxed 478 arrangements of a face on 1 cut between the layers of cations, with the inside held, and then 44 whole films. It also relaxed 28 starts made from the forms that like films take at another thickness or strain, in a smaller cell or in a like compound. This film comes from such a start. With steps from PET-MAD, r²SCAN+rVV10 relaxed 8 structures, and this is the lowest that keeps the phase. The others ended +0.07, +0.07, -0.22, -0.42, -0.42, +0.48 and -1.15 eV from it. No larger cell was searched, and no other phase unless this film or a like one fell into it. Every atom was free, with no symmetry. The other functionals' values are single points on that structure and on its crystal's. By our own marks, a film keeps its phase if at most a twentieth of its middle layers' bonds break, as few are new, and as vectors they lie within 0.35 Å of the crystal's on average. A bond that moves by over 1.2 Å counts as broken.", "known_errors": ["r²SCAN+rVV10's bare surface energies, as means over Wulff shapes, against 17 measured on oxides, nearly all by calorimetry on powders: 28% off on average (our mark is 25%), and 7 are too large in size; the changes between them are 79% off (mark 50%), and 37 of 49 go the right way. This missed our marks. The measurements disagree too: monoclinic ZrO2 has 3.45 J/m² by its heat of solution (Radha et al., 2009), and 1.93 by that of adsorbing water (Drazin and Castro, 2015).", "r²SCAN+rVV10's shifts of the outer atoms, against 18 from diffraction on TiO2, Al2O3, MgO and ZnO: 64% off on average (our mark is 40%), and 12 are too large in size; 16 of 18 have the right sign. This missed our marks.", "The crystals' ionisation energies in HSE06, one-shot or self-consistent, against 9 from photoemission on oxides and GaN: 7% off on average (our mark is 10%), and 3 are too large in size; the changes between them are 71% off (mark 50%), and 24 of 27 go the right way. This missed our marks.", "A search with twice the effort, from another seed, found a lower form, by over 0.02 J/m², in 0 of 40 bare films that keep their phase. The largest gain was 0.00 J/m², or 0% of their mean surface energy.", "The records give the forms so found, but a film with no such start may have missed as much.", "In PBEsol, Quantum ESPRESSO's energies for each area differ from VASP's by 1.1% on average, in 82 of our bare films.", "On average over the 319 of our bare ZrO2 films that had both, one-shot HSE06 differs from self-consistent HSE06 by 0.2% in the energy for each area, +0.05 eV (+0.6%) in the ionisation energy and +0.12 eV (+2.4%) in the gap."], "doubts": ["Some of these results are doubtful; see the notes after them."], "thickness_at_the_crystal's_density_nm": 1.45, "r²SCAN+rVV10_phase": "Of the 81 bonds that its middle has as cut, it has broken 1, and it has made 2 new. As vectors they lie 0.32 Å from the crystal's. The coordination there is 6.6. So it keeps its phase. It is only metastable, as another film that was found lies 1.15 eV a cell (72 meV per cation) lower in r²SCAN+rVV10, at the same lattice. Of the 81 bonds that that one's middle has as cut, it has broken 15, and it has made 8 new. As vectors they lie 0.68 Å from the crystal's. The coordination there is 6.7. So it has left its phase, as it was cut. Of the compound's crystals that we calculated, each turned and strained to fit, the nearest to its middle is polar orthorhombic (Pca2₁), with the atoms a root-mean-square 0.10 Å off, and the next is non-polar orthorhombic (Pbcn), at 0.36 Å. So it may be the same phase turned or shifted.", "energies": {"about": "The film's energy over that of its crystal under the same strain, for the area of its two faces, so it's their mean.", "excess_energy_J_per_m2": {"r²SCAN+rVV10": 2.063, "r²SCAN": 1.833, "PBEsol": 1.692, "LDA": 1.898, "one-shot HSE06": 1.701, "HSE06": 1.699, "spread_as_percent_of_the_main_value": 18}, "the_compound's_usual_phase": "monoclinic (P2₁/c)", "the_film's_energy_over_that_phase's_crystal_meV_per_cation": {"r²SCAN+rVV10": 666.4, "r²SCAN": 607.8, "PBEsol": 577.8, "LDA": 643.3, "one-shot HSE06": 588.6, "HSE06": 588.0}, "its_own_crystal's_part_of_that_meV_per_cation": {"r²SCAN+rVV10": 51.6, "r²SCAN": 61.4, "PBEsol": 73.5, "LDA": 77.5, "one-shot HSE06": 81.5, "HSE06": 81.5}}, "r²SCAN+rVV10_stress": {"about": "The film's stress beyond its crystal's, as the mean of its two faces. It's positive where a face would shrink, and x is along the cell's first axis.", "excess_stress_N_per_m": {"xx": -4.88, "yy": 0.03, "xy": -0.54}, "the_crystal's_own_GPa": {"xx": 5.88, "yy": 4.41, "xy": 0.04}}, "r²SCAN+rVV10_polarisation": {"the_crystal's_bound_charge_by_formal_charges": "0.85 e on each face of the cell (36 μC/cm²), positive on the bottom", "cations'_mean_shift_against_the_anions_along_x_y_and_the_normal_A": {"in_the_crystal": [0.0, -0.191, -0.193], "in_the_film's_middle": [0.002, -0.161, -0.034]}, "about_that_shift": "The film's is the crystal's, plus the mean change in each middle cation's offset from the centre of the 8 anions that are its nearest in the unstrained crystal.", "that_shift_in_the_middle_along_the_crystal's_as_percent_of_it": 51}, "levels_eV": {"the_top's_vacuum_over_the_bottom's": {"r²SCAN+rVV10": 1.18, "r²SCAN": 1.18, "PBEsol": 1.06, "LDA": 1.07, "HSE06": 1.31}, "about_the_edges": "Against the vacuum beside each face. The film's own edges are its last filled and first empty levels, wherever in the film they lie. The crystal's edges are those of the bulk, placed by the mean potential at the middle layers' cations, so they leave out surface states and confinement.", "the_film's_own_edges": {"r²SCAN+rVV10": {"top": {"ionisation_energy": 6.45, "electron_affinity": 3.55}, "bottom": {"ionisation_energy": 5.27, "electron_affinity": 2.37}, "gap": 2.9}, "one-shot HSE06": {"top": {"ionisation_energy": 7.21, "electron_affinity": 3.12}, "bottom": {"ionisation_energy": 6.03, "electron_affinity": 1.94}, "gap": 4.09}, "HSE06": {"top": {"ionisation_energy": 7.16, "electron_affinity": 3.28}, "bottom": {"ionisation_energy": 5.85, "electron_affinity": 1.97}, "gap": 3.88}}, "the_crystal's_edges": {"r²SCAN+rVV10": {"top": {"ionisation_energy": 7.21, "electron_affinity": 2.87}, "bottom": {"ionisation_energy": 6.03, "electron_affinity": 1.69}, "gap": 4.33}, "one-shot HSE06": {"top": {"ionisation_energy": 7.95, "electron_affinity": 2.41}, "bottom": {"ionisation_energy": 6.77, "electron_affinity": 1.23}, "gap": 5.54}, "HSE06": {"top": {"ionisation_energy": 7.96, "electron_affinity": 2.51}, "bottom": {"ionisation_energy": 6.65, "electron_affinity": 1.2}, "gap": 5.45}}}, "r²SCAN+rVV10_structure": {"about": "Coordinations are Hoppe's effective ones, with their weighted bond lengths. An anion's charge is Bader's, with its hydrogens'. A face's anions are those down to 1.2 Å under its outer layer of cations.", "space_group_within_0.05_A": "P1", "its_cut_leaves_two_like_faces": false, "the_crystal": {"coordination": 6.7, "bond_A": 2.156, "bader_charge_e": 2.69, "anions": ["4 O on 3 cations at 2.12 Å, -1.33 e", "4 O on 4 cations at 2.21 Å, -1.35 e"]}, "layers_of_cations_from_the_top": {"coordination": [4.6, 5.8, 6.9, 6.5, 6.4, 6.5, 6.1, 4.7], "bond_A": [2.041, 2.105, 2.172, 2.144, 2.138, 2.141, 2.139, 2.047], "bader_charge_e": [2.58, 2.65, 2.69, 2.68, 2.68, 2.67, 2.65, 2.58]}, "spacings_between_them_A": [1.676, 1.772, 1.881, 1.754, 1.723, 2.032, 1.329], "their_changes_from_the_crystal's_percent": [-7.2, -1.9, 4.1, -2.9, -4.6, 12.5, -26.5], "each_face's_anions_and_any_foreign_ones_inside": {"top": ["3 O on 2 cations at 1.98 Å, -1.24 e", "1 O on 3 cations at 2.16 Å, -1.34 e"], "bottom": ["2 O on 2 cations at 2.03 Å, -1.29 e", "2 O on 3 cations at 2.16 Å, -1.32 e"]}, "cell_A": [[5.138, 0.0, 0.0], [0.0, 7.435, 0.0], [0.0, 0.0, 27.5]], "fractional_positions": {"O": "0.8067 0.9775 0.7453; 0.0683 0.5716 0.7214; 0.5678 0.4854 0.7207; 0.3438 0.0734 0.7141; 0.9111 0.1928 0.6600; 0.4992 0.7615 0.6590; 0.9899 0.8083 0.6512; 0.4426 0.2864 0.6437; 0.9588 0.5008 0.6125; 0.5233 0.9930 0.5909; 0.4938 0.5435 0.5815; 0.0287 0.0799 0.5770; 0.0688 0.7528 0.5412; 0.4829 0.2556 0.5257; 0.9576 0.3714 0.5203; 0.5581 0.7847 0.5161; 0.9999 0.0178 0.4701; 0.5555 0.5104 0.4583; 0.5046 0.0348 0.4540; 0.0907 0.6397 0.4479; 0.0895 0.3034 0.4224; 0.5099 0.7557 0.3928; 0.5700 0.2779 0.3873; 0.9376 0.9115 0.3802; 0.0455 0.6032 0.3365; 0.4628 0.0071 0.3314; 0.0980 0.2257 0.3304; 0.5323 0.5165 0.3234; 0.8497 0.9779 0.2784; 0.8861 0.4079 0.2572; 0.3304 0.7646 0.2563; 0.4152 0.2536 0.2547", "Zr": "0.6626 0.2147 0.7154; 0.7737 0.7389 0.7151; 0.2710 0.5352 0.6619; 0.2373 0.0265 0.6467; 0.7504 0.2825 0.5905; 0.7555 0.7523 0.5892; 0.2914 0.0000 0.5252; 0.2817 0.5305 0.5177; 0.7501 0.2629 0.4631; 0.7686 0.7903 0.4523; 0.2463 0.0688 0.3973; 0.3085 0.5100 0.3928; 0.7250 0.7772 0.3291; 0.7185 0.2566 0.3132; 0.2303 0.0236 0.2729; 0.2245 0.5040 0.2728"}}, "notes_on_the_results": {"doubts": ["By formal charges, the crystal's polarisation and any moved ions leave over 11 μC/cm² on each face. So its energy and stress include those of the field and the changed polarisation throughout it, and aren't its faces' own.", "Any faces with which it leaves its phase are passed over, so its faces needn't be those that it has at other thicknesses.", "No barrier towards the lower film was calculated, so this one may only rest on a shoulder on the way there."]}, "run_times": ["a crystal's r²SCAN+rVV10 relaxation in VASP, with steps from PET-MAD, 11 runs (12 to 24 atoms): 274 to 1,537 s each on 16 vCPUs (AMD EPYC, Intel Xeon).", "a search of the faces with the learned potential PET-MAD, 2 runs (48 atoms): 317 to 555 s each on 16 vCPUs (AMD EPYC, Intel Xeon).", "a film's r²SCAN+rVV10 relaxation in VASP, with steps from PET-MAD, 8 runs (48 atoms): 468 to 1,530 s each on 16 vCPUs (AMD EPYC, Intel Xeon).", "relaxations with the learned potential PET-MAD, 3 runs (48 atoms): 102 to 111 s each on 8 vCPUs (AMD EPYC).", "a film's single points in VASP, in r²SCAN+rVV10, r²SCAN, PBEsol and the LDA, with Bader's charges by critic2 (48 atoms): 659 s on 16 vCPUs (Intel Xeon).", "a film's one-shot HSE06 single point in VASP, after one in r²SCAN+rVV10 (48 atoms): 488 s on 16 vCPUs (AMD EPYC).", "a film's HSE06 single point in VASP, after one in r²SCAN+rVV10 (48 atoms): 4,804 s on 32 vCPUs (AMD EPYC).", "a crystal's single points in VASP, in r²SCAN+rVV10, r²SCAN, PBEsol and the LDA, with Bader's charges by critic2, 2 runs (12 atoms): 178 to 180 s each on 8 vCPUs (AMD EPYC).", "a crystal's one-shot HSE06 single point in VASP, after one in r²SCAN+rVV10, 4 runs (12 atoms): 143 to 197 s each on 8 vCPUs (AMD EPYC, Intel Xeon).", "a crystal's HSE06 single point in VASP, after one in r²SCAN+rVV10, 4 runs (12 atoms): 1,148 to 1,435 s each on 32 vCPUs (AMD EPYC).", "a crystal's single points in VASP, in r²SCAN+rVV10, r²SCAN, PBEsol and the LDA, with Bader's charges by critic2, 2 runs (12 atoms): 179 to 240 s each on 16 vCPUs (AMD EPYC).", "a crystal's r²SCAN+rVV10 relaxation in VASP, with steps from PET-MAD, 2 runs (12 atoms): 330 to 446 s each on 8 vCPUs (Intel Xeon)."]}